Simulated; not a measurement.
{"formula": "Rb3W2Cl9", "space_group": "P6_3/mmc", "property": "relaxed structure and formation energy", "method": {"name": "r²SCAN+U+rVV10 (U = 3 eV on W)", "program": "dft", "known_error": "On oxides and halides with a U in our tests, it missed measured formation enthalpies by 0.03 eV per atom and volumes by 2% on average. Its competing phases and elements may have used one too. Put on one zero, their energies agreed within 0.13 meV per atom in nine of ten, but about one magnetic run in fifty ended in another state."}, "notes": ["The values with spin–orbit coupling rest on a further run, with no atom moved and the spins started along c. All the others leave it out.", "The hull is built from a list of measured and predicted phases of these elements, in the same method. Most of those were relaxed by a learned potential and then loosely by DFT, which in a few left the potential's cell as it was.", "The energies of the metals with a U, and of O₂, F₂ and Cl₂, each have a shift that is fitted to measured formation enthalpies.", "A label such as Rb1 counts that element's sites, in the structure's order.", "The formation energy is relative to bcc Rb, W's fitted energy and Cl₂'s fitted energy.", "Its gap is called direct or indirect in the zone of the magnetic cell, which is twice as large as the crystal's primitive cell and folds its bands.", "The formation energy isn't corrected for spin–orbit coupling.", "The magnetic orders were compared without spin–orbit coupling, which is strong on W, and can change which is lowest.", "r²SCAN+U+rVV10 can choose the wrong magnetic order, or give one to a crystal that really has none."], "caution": "Some of these results are doubtful; see the notes after them.", "structure": {"cell": {"a": 7.056, "c": 17.546}, "sites": [["Rb", "2b", 0, 0, 0.25], ["Rb", "4f", "1/3", "2/3", 0.0697], ["W", "4f", "1/3", "2/3", 0.6651], ["Cl", "6h", 0.4993, 0.9986, 0.25], ["Cl", "12k", 0.1698, 0.3396, 0.5888]], "relaxed_in": "r²SCAN+U+rVV10 (U = 3 eV on W)", "before_relaxation": {"source": "a calculated one from the Materials Cloud three-dimensional crystals database, as copied in the data set Massive Atomic Diversity", "space_group": "P6_3/m", "cell": {"a": 7.258, "c": 16.177}, "sites": [["Rb", "2a", 0, 0, 0.25], ["Rb", "4f", "1/3", "2/3", 0.0747], ["W", "4f", "1/3", "2/3", 0.6769], ["Cl", "6h", 0.0146, 0.4707, 0.25], ["Cl", "12i", 0.1439, 0.3522, 0.5957]]}}, "values": {"formation_energy_eV_per_atom": -1.644, "energy_above_hull_meV_per_atom": 0, "band_gap_eV": 3.85, "gap_is_direct": false, "least_direct_gap_eV": 3.99, "density_g_per_cm3": 4.14, "volume_Å3_per_atom": 27.02, "magnetic_order": "antiferromagnetic", "kind_of_order_is_decided_in_this_method": true, "net_moment_μB_per_formula_unit": 0.0, "band_gap_with_spin_orbit_eV": 3.68, "dimensions_of_bonding": 3, "is_polar": false, "nearest_neighbours_Å": {"W–Cl": 2.4, "Rb–Cl": 3.43}, "neighbours": {"Rb1": "12 Cl (6 at 3.51 and 6 at 3.53 Å) [RbCl₁₂ anticuboctahedron]", "Rb2": "12 Cl (3 at 3.43, 6 at 3.54 and 3 at 3.76 Å) [RbCl₁₂ cuboctahedron]", "W": "6 Cl (3 at 2.40 and 3 at 2.53 Å) and 1 W at 2.98 Å [WCl₆ octahedron]", "Cl1": "2 W at 2.53 Å (72° apart) and 4 Rb (2 at 3.53 and 2 at 3.76 Å)", "Cl2": "1 W at 2.40 Å and 4 Rb (1 at 3.43, 1 at 3.51 and 2 at 3.54 Å)"}, "lowest_mixture_of_other_formulas": [{"formula": "Rb2WCl6", "space_group": "Fm-3m", "share_of_atoms": 0.964, "formation_energy_eV_per_atom": -1.689, "structure_is_from": "the Materials Project"}, {"formula": "W", "share_of_atoms": 0.036}], "energy_above_that_mixture_meV_per_atom": -15}, "measured": ["Measured on Rb3W2Cl9 (phase not stated): formation enthalpy -2477 kJ/mol (298 K, combustion and solution calorimetry).", "Measured on Rb3W2Cl9 (phase not stated): formation enthalpy -1.834 eV/atom (298 K, combustion and solution calorimetry)."], "notes_on_the_results": {"notes": ["DFT reaches this structure both by itself and after a learned potential has taken the relaxation's first steps. No distortion of lower symmetry was looked for, except any that an order of spins or orbitals brings, so the crystal may be unstable against one.", "The crystal's relaxation began in space group P6_3/m with 28 atoms in the primitive cell, and ended within 0.03 Å of the higher symmetry of space group P6_3/mmc.", "Through its 6 Cl, W shares a face with 1 W. That count leaves out Rb.", "Another structure of this formula, one from our own calculations in space group R3m, lies 6 meV per atom above the crystal.", "The lowest calculated mixture of competing phases rests on the fitted energy of W, with which that metal's compounds are usually off by 0.1 eV for each of its atoms, and seldom by over 0.3. Alloys and other metal-rich compounds of W are left out in r²SCAN+U+rVV10, and one of them might lower the mixture.", "Occupations of the d shells' natural orbitals, out of 1 for each spin, with U = 3 eV on W: W, majority 0.99 × 2, 0.93, 0.33 × 2 and minority 0.28 × 2, 0.16, 0.10 × 2.", "A U works against bonds between atoms of Mo or W, and favours moments in their place. In our tests the U stretched the Mo–Mo pairs of four halides 0.6 to 0.7 Å beyond their measured lengths, which r²SCAN alone missed by 0.2 to 0.3. It stretched two other crystals' by 0.2, and left several as they were. In this crystal, atoms of Mo or W have moments, and their polyhedra share edges or faces. Not all such neighbours really bond. But if these do, their moments, their couplings and the gap may be false, and a form with shorter bonds may be more stable.", "Its band edges weren't searched for again with spin–orbit coupling, so its gap with that may be too wide.", "The gap in r²SCAN+U+rVV10 may be too narrow, but a U on Mo or W can also open a gap in a crystal that is really a metal."]}, "run_times": {"relaxation_and_ground_state": ["The learned potential PET-MAD, first guess at the structure, which DFT may not use (28 atoms): 21 s on 4 vCPUs (AMD EPYC).", "r²SCAN+U+rVV10 single point, 30 runs (spin-polarised): from 13 s (28 atoms, 18 k-points) to 77 s (56 atoms, 36 k-points, light settings) on 16 vCPUs (AMD EPYC), summing to 15 min.", "r²SCAN+U+rVV10 search for the lowest filling of the orbitals, 3 runs (28 atoms, 4 k-points, spin-polarised, light settings): 6.0 to 8.5 min each on 4 vCPUs (AMD EPYC), summing to 23 min.", "r²SCAN+U+rVV10 relaxation, 16 runs: from 10 s (28 atoms, 32 k-points, 2 steps) to 2.8 min (56 atoms, 36 k-points, spin-polarised, 2 steps) on 16 vCPUs (AMD EPYC), summing to 15 min.", "r²SCAN+U+rVV10 single point (28 atoms, 32 k-points, light settings): 9 s on 16 vCPUs (AMD EPYC).", "r²SCAN+U+rVV10 single point with band energies, 3 runs (56 atoms, spin-polarised): from 44 s (6 k-points, bands at 11 k-points) to 2.7 min (36 k-points, bands at 34 k-points) on 16 vCPUs (AMD EPYC), summing to 5.9 min.", "r²SCAN+U+rVV10+SOC single point with band energies (56 atoms, 6 k-points, bands at 11 k-points): 14 min on 32 vCPUs (AMD EPYC).", "Together these used 19 vCPU-hours."]}}